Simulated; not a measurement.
{"material": "amorphous Ge₄₇Se₅₃", "family": "selector and phase-change alloys", "design": {"base": "Ge", "second": "Se", "second_percent": 53, "third": null, "third_percent": 0, "fourth": null, "fourth_percent": 0}, "nominal_atomic_percent": {"Ge": 47.0, "Se": 53.0}, "method": "A learned potential (a NEP) cooled 6 melts of about 100 atoms (starting temperature 1200 K) at 0.7 K/ps, under 0.3 GPa, and another, PET-MAD, annealed them. r²SCAN+rVV10 then relaxed each glass's atoms and volume at 0 K. The melts were cooled under a load, which was chosen to bring six trial glasses near their measured densities. So fast a quench leaves more disorder than a real glass has, and the composition may really crystallise or unmix. VASP then calculated the cells in r²SCAN+rVV10 at one k-point, without spin. A cell counts as relaxed if no force is over 0.15 eV/Å. A learned potential proposes how the ions follow a strain or a field, and directions in which it slides are pinned. That can leave one cell's modulus a fifth too high. The moduli are Voigt's averages, an upper bound. Neighbours are counted within 0.4 Å of the sum of their covalent radii but not across four-membered rings, and their means are over the atoms. The mean bond length averages each kind of bond's median. The formation energy is from the elements' crystals and molecules, whose runs had their own cutoff and k-meshes, with no correction. The electrons' responses are plain r²SCAN's. The spectrum is of independent electrons on a finer mesh, with the empty bands raised by HSE06's shift. Tauc's line is fitted where α is 100,000 to 400,000 per cm. The index is at 1550 nm, from that spectrum alone. The index leaves out the defects' absorption, below the Tauc gap or under 0.25 eV in r²SCAN. A nearly gapless cell's index can be a fifth from the others'.", "check_against_measurements": {"summary": "Against measurements on chalcogenide films and glasses, this method's mean error, and its root-mean-square error in a change, were: density 3% low and 4% (32 cases, and 1 with no value); Young's modulus 14% low and 20% (32 cases); index 7% high and 11% (18 cases); dielectric constant κ 4% high and 24% (8 cases, and 2 with no value); Tauc gap 22% low and 29% (27 cases). Over amorphous materials of all sorts, they were 1% high and 2% for 50 bond lengths, and 1% high and 13% for 53 coordination numbers. Between like materials the Tauc gap did no better than predicting no change. There were too few cases to judge dielectric constant κ. No formation energy or thermal conductivity was compared.", "properties": {"density": {"bar": "met", "least_change_taken_as_resolved": "10%"}, "Young's modulus": {"bar": "missed, with an error in a change of 20%, against a bar of 13% and 44% for predicting no change", "least_change_taken_as_resolved": "22%"}, "refractive index": {"bar": "missed, with an error in a change of 11%, against a bar of 3.5% and 22% for predicting no change", "least_change_taken_as_resolved": "13%"}, "mean bond length": {"bar": "missed, with an error in a change of 2.7% among films, against a bar of 2% and 22% for predicting no change", "least_change_taken_as_resolved": "4%"}, "mean coordination number": {"bar": "missed, with an error in a change of 13% (15% among films), against a bar of 10% and 69% for predicting no change", "least_change_taken_as_resolved": "17%"}}, "failed": {"Tauc gap, between like materials": "an error in a change of 29%, against a bar of 9% and 24% for predicting no change"}}, "remarks": ["Tauc's line is fitted to the cells' mean r²SCAN spectrum of independent electrons, raised by that much, where α is 100,000 to 400,000 cm⁻¹."], "density_g_per_cm3": {"mean": 4.691, "standard_error": 0.025, "cells": 6}, "youngs_modulus_gpa": {"mean": 27.506, "standard_error": 1.125, "cells": 6}, "refractive_index": {"mean": 3.315, "standard_error": 0.038, "cells": 4}, "static_dielectric_constant": {"mean": 20.154, "standard_error": 0.684, "cells": 4}, "tauc_gap_ev": {"mean": 0.99, "standard_error": 0.061, "cells": 4}, "mean_coordination": {"mean": 2.93, "standard_error": 0.012, "cells": 6}, "mean_bond_length_angstrom": {"mean": 2.475, "standard_error": 0.012, "cells": 6}, "formation_energy_ev_per_atom": {"mean": -0.138, "standard_error": 0.002, "cells": 6}, "reuss_lower_bound_on_youngs_modulus_gpa": 25.171, "neighbours": {"Ge": {"Ge": {"number": 0.865, "median_distance_angstrom": 2.537}, "Se": {"number": 2.684, "median_distance_angstrom": 2.464}}, "Se": {"Ge": {"number": 2.381, "median_distance_angstrom": 2.464}}}, "spectrum": {"note": "Near and below the gap it includes the defect states that so fast a quench leaves.", "photon_energy_ev": [0.5, 1.0, 1.5, 2.0, 2.5, 3.0, 3.5, 4.0], "epsilon_2": [0.003, 0.694, 2.567, 5.066, 7.103, 8.793, 10.371, 11.267]}, "notes_on_the_results": {"remarks": ["HSE06's highest filled and lowest empty levels at Γ, which may be a defect's, lie 1.05, 0.70, 0.89, 0.91 eV apart in the cells. It puts the six levels on each side of the gap 0.39 eV further apart, on average, than r²SCAN does.", "The cells' own indices are 3.378, 3.313, 3.207, 3.358, and those cells' mean density is 4.711 g/cm³."]}, "run_times": ["melt and quench on a learned NEP in LAMMPS, and an anneal on PET-MAD-S 1.6, 6 runs (100 atoms): 844 to 1,565 s each on 4 vCPUs (AMD EPYC).", "r²SCAN+rVV10 relaxation in VASP, 6 runs (100 atoms): 319 to 1,264 s each on 16 vCPUs (AMD EPYC, Intel Xeon).", "r²SCAN response to a field in VASP, 4 runs (100 atoms): 2,264 to 3,148 s each on 16 vCPUs (AMD EPYC).", "r²SCAN+rVV10 force constants in VASP, 4 runs (100 atoms): 411 to 595 s each on 16 vCPUs (AMD EPYC, Intel Xeon).", "r²SCAN+rVV10 elastic constants in VASP, 6 runs (100 atoms): 568 to 1,225 s each on 16 vCPUs (AMD EPYC, Intel Xeon).", "HSE06 levels in VASP, 4 runs (100 atoms): 133 to 157 s each on 16 vCPUs (AMD EPYC, Intel Xeon).", "r²SCAN optical spectrum in VASP, 4 runs (100 atoms): 314 to 632 s each on 16 vCPUs (AMD EPYC, Intel Xeon)."]}